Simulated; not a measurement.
{"formula": "Sc4In5Al2", "space_group": "P2/m", "property": "orbital make-up of the electronic states", "method": {"name": "r²SCAN, with Löwdin's projections of the states", "program": "our DFT code", "known_error": "In our tests on 61 crystals, our DFT code and VASP agreed within 0.05 eV on a centre and 1 point on a share nine times in ten, but another choice of orbitals often changes a share by 10 to 60% of itself, and typically moves a centre by 0.1 eV, or by 0.3 for an early metal's d and 0.7 for a metal's p."}, "notes": ["Our DFT code projects the states on free atoms' orbitals, made orthogonal by Löwdin's method, and our own script averages over energy, so counts and shares are approximate.", "A shell's centre is the mean energy of the middle 80% of its filled states, over all its element's atoms, and its marks are the means around their 10% and 90% points. Its count includes its share of the bonds, so a formally empty shell has one too.", "Energies are from the Fermi level, and states are counted down to −17 eV. A shell may have gaps between its marks, so its centre is a mean and needn't be a level. Weight in a distant band can pull a mark far out, and the centre too.", "Densities of states are of both spins, and are converged to about 5%, except beside narrow peaks and in dips. Those at the Fermi level are averaged over about 0.1 eV, so beside a steep edge they take in its tail.", "The rest of the states lies in shells that aren't named, such as most elements' outer s, or in no orbital, as between the atoms. Most metals' empty p shells aren't projected on, so their neighbours' counts and shares take in part of that weight.", "The d shell of Sc is wide enough to take in part of the neighbours' states, so its weight in the filled states and at the Fermi level can be too high.", "These states are calculated without spin–orbit coupling, which would split In 5p."], "caution": "The crystal's structure or ground state is in some doubt; see the notes after the results.", "values": {"filled_shells": {"Sc 3d": {"electrons_per_atom": 1.9, "centre_eV": -1.47, "lower_mark_eV": -4.8, "upper_mark_eV": -0.2}, "In 5s": {"electrons_per_atom": 1.1, "centre_eV": -5.75, "lower_mark_eV": -8.4, "upper_mark_eV": -2.2}, "In 5p": {"electrons_per_atom": 2.2, "centre_eV": -2.78, "lower_mark_eV": -6.8, "upper_mark_eV": -0.6}, "Al 3p": {"electrons_per_atom": 2.3, "centre_eV": -2.91, "lower_mark_eV": -6.7, "upper_mark_eV": -0.7}}, "states_at_the_fermi_level_per_eV_per_atom": 0.45, "mean_states_per_eV_per_atom_in_ranges_from_the_fermi_level": {"−1.5 to 0 eV": 0.6, "−0.3 to 0 eV": 0.62, "0 to 0.3 eV": 0.37, "0 to 1.5 eV": 0.55}, "shares_at_the_fermi_level_percent": {"Sc 3d": 61, "In 5p": 25, "Al 3p": 7, "In 5s": 2, "the rest": 5}, "states_at_the_fermi_level_per_eV_per_atom_of_its_element": {"Sc 3d": 0.76, "In 5s": 0.023, "In 5p": 0.25, "Al 3p": 0.17}}, "structure": {"cell": {"a": 7.572, "b": 3.233, "c": 9.711, "beta": 94.71}, "sites": [["Sc", "2m", 0.2373, 0, 0.5578], ["Sc", "2m", 0.3301, 0, 0.1205], ["In", "1b", 0, 0.5, 0], ["In", "2n", 0.0624, 0.5, 0.3095], ["In", "2n", 0.3208, 0.5, 0.8372], ["Al", "2n", 0.4372, 0.5, 0.3706]], "relaxed_in": "r²SCAN", "starting_structure": "a calculated one from the Alexandria database"}, "ground_state": {"method": "r²SCAN", "program": "our DFT code", "energy_above_hull_meV_per_atom": 21, "magnetic_order": "antiferromagnetic"}, "notes_on_the_results": {"notes": ["Within 1.5 eV of the Fermi level the density of states, per eV and atom and averaged over about 0.1 eV, is highest (0.92) at the upper end of that range. Within 1.5 eV of the Fermi level it is lowest (0.36) at +0.15 eV.", "The remaining notes are on the crystal's structure and ground state.", "DFT often gives a metal weak moments that the real one lacks, so this one's may not be real."]}, "run_times": {"this_property": ["Our DFT code, r²SCAN single point with density of states (22 atoms, 99 k-points, 720-point k-mesh for the density of states, spin-polarised): 4.0 min on 16 vCPUs (AMD EPYC)."]}}